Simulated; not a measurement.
{"formula": "Al4SnSe7", "space_group": "Pc", "property": "relaxed structure and formation energy", "method": {"name": "r²SCAN+rVV10", "program": "dft"}, "notes": ["A learned potential took the relaxation's first steps, and DFT finished it. No distortion of lower symmetry was looked for, except any that an order of spins or orbitals brings, so the crystal may be unstable against one.", "The values with spin–orbit coupling rest on a further run, with no atom moved. All the others leave it out.", "The hull is built from a list of measured and predicted phases of these elements, in the same method. Most of those were relaxed by a learned potential and then loosely by DFT, which in a few left the potential's cell as it was.", "A label such as Al1 counts that element's sites, in the structure's order.", "The formation energy is relative to fcc Al, grey Sn and trigonal Se.", "Our list of phases has no other structure of this formula, so none was compared.", "The gap in r²SCAN+rVV10 is typically 20 to 30% too narrow, by our tests."], "values": {"formation_energy_eV_per_atom": -0.917, "energy_above_hull_meV_per_atom": 0, "cohesive_energy_eV_per_atom": 4.03, "band_gap_eV": 2.81, "gap_is_direct": false, "least_direct_gap_eV": 2.97, "density_g_per_cm3": 4.08, "volume_Å3_per_atom": 26.43, "magnetic_order": "none", "formation_energy_with_spin_orbit_eV_per_atom": -0.913, "band_gap_with_spin_orbit_eV": 2.74, "least_direct_gap_with_spin_orbit_eV": 2.89, "dimensions_of_bonding": 3, "is_polar": true, "nearest_neighbours_Å": {"Al–Se": 2.33, "Sn–Se": 2.78}, "neighbours": {"Al1, Al2, Al3 and Al4": "4 Se at 2.33 to 2.45 Å [AlSe₄ tetrahedron, angles 102 to 120°]", "Sn": "4 Se (2 at 2.78, 1 at 3.06 and 1 at 3.11 Å) [SnSe₄, all to one side, with angles of 80 to 155°]", "Se1, Se5, Se6 and Se7": "2 Al at 2.36 to 2.41 Å (101 to 105° apart) and 1 Sn at 2.78 to 3.11 Å", "Se2 and Se4": "3 Al at 2.40 to 2.45 Å", "Se3": "2 Al at 2.33 and 2.34 Å (103° apart)"}, "shortest_distances_of_other_pairs_Å": {"Al–Sn": 3.61, "Al–Al": 3.66}, "lowest_mixture_of_other_formulas": [{"formula": "Al2Se3", "space_group": "Pnma", "share_of_atoms": 0.833, "formation_energy_eV_per_atom": -0.996, "structure_is_by_analogy": true}, {"formula": "SnSe", "space_group": "Pnma", "share_of_atoms": 0.167, "formation_energy_eV_per_atom": -0.478, "structure_is_from": "the Materials Project"}], "energy_above_that_mixture_meV_per_atom": -7}, "structure": {"cell": {"a": 7.597, "b": 6.685, "c": 13.022, "beta": 106.45}, "sites": [["Al", "2a", 0, 0.0598, 0], ["Al", "2a", 0.2489, 0.4235, 0.5067], ["Al", "2a", 0.3708, 0.2467, 0.2404], ["Al", "2a", 0.5041, 0.0722, 0.0025], ["Sn", "2a", 0.8457, 0.3657, 0.1917], ["Se", "2a", 0.0914, 0.0582, 0.1922], ["Se", "2a", 0.2144, 0.2437, 0.9266], ["Se", "2a", 0.3669, 0.4165, 0.693], ["Se", "2a", 0.4807, 0.2654, 0.4364], ["Se", "2a", 0.6058, 0.053, 0.1946], ["Se", "2a", 0.7304, 0.2618, 0.9534], ["Se", "2a", 0.958, 0.2732, 0.4354]], "relaxed_in": "r²SCAN+rVV10", "before_relaxation": {"source": "a guess, made by putting other elements into another crystal's structure, and relaxing or resizing it with learned potentials", "space_group": "Pc", "cell": {"a": 7.645, "b": 6.746, "c": 13.134, "beta": 106.35}, "sites": [["Al", "2a", 0, 0.0549, 0], ["Al", "2a", 0.2448, 0.4261, 0.505], ["Al", "2a", 0.3672, 0.2498, 0.2386], ["Al", "2a", 0.4983, 0.0688, 0.001], ["Sn", "2a", 0.8385, 0.3598, 0.1838], ["Se", "2a", 0.09, 0.0605, 0.1907], ["Se", "2a", 0.2112, 0.2416, 0.9262], ["Se", "2a", 0.3624, 0.4175, 0.69], ["Se", "2a", 0.4746, 0.2661, 0.4339], ["Se", "2a", 0.5983, 0.0543, 0.1916], ["Se", "2a", 0.7283, 0.2522, 0.9535], ["Se", "2a", 0.9568, 0.2744, 0.4354]]}}, "notes_on_the_results": {"notes": ["Through its 4 Se, each Al shares an edge with 0 to 1 Sn, and corners with 5 to 6 Al (Al–Se–Al 101 to 110°) and 0 to 2 Sn. Through its 4 Se, Sn shares edges with 2 Al, and corners with 4 Al.", "The Al₂Se₃ in the mixture lies 5 meV per atom below a measured form, which is in space group Cc (COD 2310488).", "The relaxed crystal is itself among the listed phases, one built by analogy with a form of Ga₄SnSe₇.", "No moments survive from a start with parallel spins.", "The band gap is indirect, from the zone-boundary point k = (0.5, 0, 0) to a point near k = (0.01, 0.25, 0.12). The least direct gap lies at a point near k = (0, 0.33, 0.22). Here k is in the reciprocal axes of the conventional cell."], "on_the_method": {"known_error": "On compounds with a large volume per atom in our tests, it missed measured formation enthalpies by 0.06 eV per atom and volumes by 1.7% on average. Its competing phases and elements may have used any of our builds. Put on one zero, their energies agreed within 0.13 meV per atom in nine of ten, but about one magnetic run in fifty ended in another state."}}, "run_times": {"relaxation_and_ground_state": ["The learned potential PET-MAD, first guess at the structure, which DFT may not use (24 atoms): 11 s on 4 vCPUs (AMD EPYC).", "r²SCAN+rVV10 single point, 2 runs (24 atoms): 17 s (18 k-points, spin-polarised) and 28 s (72 k-points) on 16 vCPUs (AMD EPYC).", "r²SCAN+rVV10 single point (24 atoms, 12 k-points): 23 s on 4 vCPUs (AMD EPYC).", "r²SCAN+rVV10 relaxation (24 atoms, 18 k-points, 7 steps): 33 s on 16 vCPUs (AMD EPYC).", "r²SCAN+rVV10 single point with band energies, 4 runs (24 atoms, 18 k-points): from 17 s (bands at 15 k-points) to 47 s (bands at 69 k-points) on 16 vCPUs (AMD EPYC), summing to 2.0 min.", "r²SCAN+rVV10+SOC single point with band energies (24 atoms, 12 k-points, bands at 13 k-points): 42 s on 16 vCPUs (AMD EPYC).", "Together these used 67 vCPU-minutes."]}}